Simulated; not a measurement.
{"formula": "Y2Co3Ga4", "space_group": "Fmmm", "property": "orbital make-up of the electronic states", "method": {"name": "r²SCAN, with Löwdin's projections of the states", "program": "our DFT code", "known_error": "In our tests on 61 crystals, our DFT code and VASP agreed within 0.05 eV on a centre and 1 point on a share nine times in ten, but another choice of orbitals often changes a share by 10 to 60% of itself, and typically moves a centre by 0.1 eV, or by 0.3 for an early metal's d and 0.7 for a metal's p."}, "notes": ["Our DFT code projects the states on free atoms' orbitals, made orthogonal by Löwdin's method, and our own script averages over energy, so counts and shares are approximate.", "A shell's centre is the mean energy of the middle 80% of its filled states, over all its element's atoms, and its marks are the means around their 10% and 90% points. Its count includes its share of the bonds, so a formally empty shell has one too.", "Energies are from the Fermi level, and states are counted down to −12 eV, or −17 for Y 4d, Ga 4s and Ga 4p. A shell may have gaps between its marks, so its centre is a mean and needn't be a level. Weight in a distant band can pull a mark far out, and the centre too.", "Densities of states are of both spins, and are converged to about 5%, except beside narrow peaks and in dips. Those at the Fermi level are averaged over about 0.1 eV, so beside a steep edge they take in its tail.", "The rest of the states lies in shells that aren't named, such as most elements' outer s, or in no orbital, as between the atoms. Most metals' empty p shells aren't projected on, so their neighbours' counts and shares take in part of that weight.", "The d shell of Y is wide enough to take in part of the neighbours' states, so its weight in the filled states and at the Fermi level can be too high.", "The remaining notes are on the crystal's structure and ground state.", "r²SCAN puts the magnetic metals Cr, Fe and Co too low in energy beside many of their compounds, so one that has been made can seem unstable, most of all where that element is among its competing phases.", "r²SCAN can give a metal moments that are too large, or that the real one lacks, and can choose the wrong order."], "caution": "The crystal's structure or ground state is in some doubt; see the notes after the results.", "values": {"filled_shells": {"Y 4d": {"electrons_per_atom": 2.2, "centre_eV": -2.45, "lower_mark_eV": -6.7, "upper_mark_eV": -0.5}, "Co 3d": {"electrons_per_atom": 7.8, "centre_eV": -2.3, "lower_mark_eV": -3.8, "upper_mark_eV": -0.9}, "Ga 4s": {"electrons_per_atom": 1.2, "centre_eV": -6.59, "lower_mark_eV": -9.5, "upper_mark_eV": -2.1}, "Ga 4p": {"electrons_per_atom": 2.3, "centre_eV": -3.25, "lower_mark_eV": -7.5, "upper_mark_eV": -0.8}}, "states_at_the_fermi_level_per_eV_per_atom": 0.51, "mean_states_per_eV_per_atom_in_ranges_from_the_fermi_level": {"−1.5 to 0 eV": 0.82, "−0.3 to 0 eV": 0.42, "0 to 0.3 eV": 0.57, "0 to 1.5 eV": 0.73}, "shares_at_the_fermi_level_percent": {"Co 3d": 42, "Ga 4p": 25, "Y 4d": 21, "Ga 4s": 5, "the rest": 6}, "states_at_the_fermi_level_per_eV_per_atom_of_its_element": {"Y 4d": 0.49, "Co 3d": 0.65, "Ga 4s": 0.055, "Ga 4p": 0.29}}, "structure": {"cell": {"a": 5.038, "b": 9.578, "c": 12.462}, "sites": [["Y", "8i", 0, 0, 0.3685], ["Co", "4a", 0, 0, 0], ["Co", "8e", 0.25, 0.25, 0], ["Ga", "16m", 0, 0.1793, 0.1578]], "relaxed_in": "r²SCAN", "starting_structure": "a calculated one from the Alexandria database"}, "ground_state": {"method": "r²SCAN", "program": "our DFT code", "energy_above_hull_meV_per_atom": 156, "magnetic_order": "ferrimagnetic"}, "notes_on_the_results": {"notes": ["Within 1.5 eV of the Fermi level the density of states, per eV and atom and averaged over about 0.1 eV, is highest (1.51) at −1.25 eV. Within 1.5 eV of the Fermi level it is lowest (0.37) at −0.25 eV.", "The remaining notes are on the crystal's structure and ground state.", "Against the structure on which the magnetic orders were first compared, the lowest one's relaxation strains the crystal by up to 3.5%."]}, "run_times": {"this_property": ["Our DFT code, r²SCAN single point with density of states (9 atoms, 9×9×9 k-mesh, 16×16×16 k-mesh for the density of states, spin-polarised): 93 s on 16 vCPUs (AMD EPYC)."]}}